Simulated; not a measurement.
{"formula": "BaAgTeSe3", "space_group": "P2_1/m", "property": "plasma frequency and Fermi velocity", "method": {"name": "r²SCAN+rVV10", "program": "The DFT code and BoltzTraP2 26.3.1", "known_error": "In our tests on 28 metals, its plasma frequencies missed the measured ones by 13% in the median and were mostly too high, most of all in the magnets Fe and FeSn, at 1.7 and 2.6 times the measured."}, "notes": ["BoltzTraP2 interpolated the bands from 452 irreducible k-points. The sums over the Fermi surface are at 300 K, without spin–orbit coupling. The plasma frequency is Drude's, unscreened. All electrons are taken to have one mean free path λ, which isn't calculated. Correlations that make electrons heavier are left out."], "caution": "Some of these results are doubtful; see the notes after them.", "structure": {"cell": {"a": 7.848, "b": 4.653, "c": 9.692, "beta": 108.94}, "sites": [["Ag", "2e", 0.0996, 0.25, 0.0908], ["Ba", "2e", 0.2574, 0.25, 0.7905], ["Te", "2e", 0.7255, 0.25, 0.6135], ["Se", "2e", 0.0933, 0.25, 0.3824], ["Se", "2e", 0.5549, 0.25, 0.3434], ["Se", "2e", 0.732, 0.25, 0.961]], "relaxed_in": "r²SCAN+rVV10", "starting_structure": "a calculated one from the Alexandria database"}, "values": {"plasma_frequency_eV": 2.39, "rms_fermi_velocity_1e5_m_per_s": 5.44, "resistivity_times_mean_free_path_1e-16_ohm_m2": 52.9, "lowest_plasma_frequency_eV": 0.56, "highest_plasma_frequency_eV": 4.02, "resistivity_times_mean_free_path_along_best_axis_1e-16_ohm_m2": 20.0, "resistivity_times_mean_free_path_along_worst_axis_1e-16_ohm_m2": 530}, "ground_state": {"method": "r²SCAN+rVV10", "program": "dft", "energy_above_hull_meV_per_atom": 111, "magnetic_order": "none"}, "notes_on_the_results": {"notes": ["The plasma frequency is 4.02 eV along b, 0.81 at 9° from [10−1] and 0.56 at 22° from [101], with a root mean square of 2.39. On their own k-mesh, these sums have 0.21 states per eV and atom at the Fermi level.", "The resistivity times λ is 20.0 × 10⁻¹⁶ Ω m² along b, 205 at 9° from c and 530 at 9° from the normal to the bc plane, with a harmonic mean of 52.9.", "Its free electrons move almost only along one direction. Such a metal often opens a gap by a Peierls distortion, which needs a larger cell or less symmetry than the relaxation allows.", "The remaining notes are on the crystal's structure and ground state.", "The crystal's strongest bonds, judged by their lengths, formed layers before its relaxation, and now form a three-dimensional network."]}, "run_times": {"this_property": ["r²SCAN+rVV10 single point with band energies, 5 runs (12 atoms, 140 k-points): from 27 s (bands at 63 k-points) to 64 s (bands at 320 k-points) on 16 vCPUs (Intel Xeon), summing to 3.0 min.", "BoltzTraP2, band interpolation and Boltzmann transport, 3 runs (12 atoms, 2 bands): from 2 s (63 irreducible k-points) to 2 s (452 irreducible k-points) on 4 vCPUs (AMD EPYC), summing to 6 s.", "Together these used 49 vCPU-minutes."]}}